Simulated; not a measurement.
{"material": "amorphous Sb₃₇Se₅₁S₁₂", "family": "selector and phase-change alloys", "design": {"base": "Se", "second": "S", "second_percent": 12, "third": "Sb", "third_percent": 37, "fourth": null, "fourth_percent": 0}, "nominal_atomic_percent": {"S": 12.0, "Sb": 37.0, "Se": 51.0}, "method": "One cell of this glass. A learned potential (a NEP) made a melt of about 100 atoms at 1400 K. The DFT code then cooled it on r²SCAN+rVV10's own forces, from 1200 to 300 K at 14 K/ps under 0.3 GPa, at Γ, with large-core PAW datasets, a cutoff of 300 eV, a smearing of 0.15 eV, steps of 7 fs and a loose convergence of the electrons. It then relaxed the atoms and the volume at 0 K, with its usual datasets. One cell's values scatter about the glass's. The load was chosen to bring six trial glasses near their measured densities when a learned potential cooled them. So fast a quench leaves more disorder than a real glass has, and the composition may really crystallise or unmix. The DFT code calculated the cells in r²SCAN+rVV10 at Γ, without spin. A cell counts as relaxed if no force is over 0.15 eV/Å. A learned potential proposes how the ions follow a strain or a field, and directions in which it slides are pinned. That can leave one cell's modulus a fifth too high. The moduli are Voigt's averages, an upper bound. Neighbours are counted within 0.4 Å of the sum of their covalent radii but not across four-membered rings, and their means are over the atoms. The mean bond length averages each kind of bond's median. The formation energy is from the elements' crystals, in the same build and at the same cutoff but on their own k-meshes, with no correction. The electrons' responses are plain r²SCAN's. ε∞ and the Born charges are by perturbation theory, on a shifted 2×2×2 mesh. The spectrum is the DFT code's, of independent electrons on a 2×2×2 mesh, with the empty bands raised by HSE06's shift. Tauc's line is fitted where α is 100,000 to 400,000 per cm. The index is at 1550 nm, from that spectrum alone. The index leaves out the defects' absorption, below the Tauc gap or under 0.25 eV in r²SCAN. From that cut up to the foot of the range of Tauc's fit, or to 0.2 eV above the cut if that is higher, ε₂ is capped by a curve of Tauc's form, (1 − cut/E)², which is scaled to meet the spectrum there, so that ε₂ falls to zero with no step. That shape is a choice. The cut, and the share of ε₂ that the cap keeps, are the whole glass's. A nearly gapless cell's index can be a fifth from the others'. In plain r²SCAN this cell's gap is 1.47 eV at Γ, but 1.33 eV on the spectrum's mesh, so a gap at Γ overstates its band gap.", "check_against_measurements": "None of these values has been checked against measurements.", "atoms_in_the_cell": {"S": 12, "Sb": 38, "Se": 52}, "density_g_per_cm3": 4.852, "youngs_modulus_gpa": null, "mean_coordination": 2.412, "mean_bond_length_angstrom": 2.582, "formation_energy_ev_per_atom": -0.176, "static_dielectric_constant": 24.949, "refractive_index": 3.008, "tauc_gap_ev": 1.606, "bulk_modulus_gpa": null, "shear_modulus_gpa": null, "electronic_dielectric_constant": 9.127, "hse06_gap_between_levels_at_gamma_ev": 1.884, "failures": [], "structure_relaxed_by_dft": {"cubic_cell_side_angstrom": 14.613, "positions_angstrom": {"S": [[14.532, 10.741, 1.022], [8.706, 8.512, 9.695], [8.663, 3.385, 0.361], [2.777, 12.893, 1.783], [9.101, 6.388, 4.746], [14.15, 4.297, 5.799], [11.151, 11.928, 1.143], [3.524, 8.382, 4.794], [8.334, 1.635, 4.452], [5.033, 10.791, 11.531], [13.215, 6.499, 12.271], [5.664, 5.81, 5.931]], "Sb": [[9.93, 3.211, 12.869], [1.461, 8.244, 13.874], [9.885, 6.172, 0.673], [7.58, 0.217, 9.934], [1.855, 14.358, 11.17], [4.853, 12.765, 13.155], [9.637, 1.365, 6.521], [13.15, 1.075, 12.443], [0.16, 8.333, 10.072], [14.333, 12.339, 8.201], [11.604, 12.499, 11.025], [12.13, 8.325, 3.739], [11.093, 9.15, 9.905], [1.952, 10.559, 2.383], [5.279, 10.008, 5.391], [4.849, 6.631, 3.732], [9.839, 0.563, 2.824], [8.821, 11.451, 4.241], [4.532, 2.965, 8.767], [7.075, 7.45, 12.76], [13.743, 3.672, 3.472], [3.578, 10.752, 8.808], [9.217, 3.506, 9.631], [11.034, 5.388, 5.946], [6.282, 3.958, 14.532], [3.175, 14.049, 4.552], [1.041, 13.607, 0.231], [0.503, 6.591, 5.598], [7.483, 10.85, 11.389], [3.909, 6.688, 7.549], [8.088, 8.044, 6.224], [5.721, 0.798, 2.338], [6.137, 13.14, 6.4], [13.551, 6.206, 0.075], [3.932, 3.253, 4.899], [13.133, 12.251, 2.58], [14.608, 1.013, 6.193], [0.123, 4.676, 11.532]], "Se": [[10.023, 9.826, 5.921], [13.22, 10.586, 4.52], [1.226, 9.255, 7.939], [2.205, 12.228, 12.884], [3.862, 3.277, 12.216], [7.624, 9.766, 13.792], [4.875, 0.824, 14.564], [7.952, 13.351, 12.123], [7.873, 14.211, 1.448], [0.445, 5.859, 9.235], [2.396, 5.81, 14.207], [14.329, 2.306, 14.391], [12.811, 1.403, 4.327], [3.667, 5.6, 12.159], [9.039, 6.766, 8.335], [5.942, 12.222, 8.756], [6.458, 6.524, 0.496], [5.305, 8.752, 8.342], [2.021, 1.372, 14.379], [5.231, 5.386, 9.411], [8.504, 13.767, 7.436], [12.975, 14.59, 7.955], [11.403, 4.815, 3.457], [11.731, 4.286, 0.293], [10.12, 1.063, 9.749], [12.605, 7.539, 6.349], [5.523, 10.872, 2.902], [2.062, 13.5, 8.718], [2.593, 5.2, 3.716], [7.459, 2.821, 11.436], [7.912, 3.133, 7.418], [10.919, 10.302, 12.224], [10.719, 13.287, 4.465], [6.043, 3.455, 2.448], [4.447, 0.003, 11.358], [4.513, 0.579, 6.592], [0.737, 13.309, 5.283], [11.859, 8.063, 0.654], [2.448, 2.691, 10.358], [14.133, 11.928, 10.817], [9.734, 10.447, 2.002], [10.824, 0.885, 13.608], [10.953, 11.481, 8.725], [2.631, 3.609, 7.136], [2.358, 8.626, 11.487], [14.522, 7.272, 3.174], [3.384, 9.332, 0.599], [3.275, 11.42, 6.225], [12.887, 3.001, 10.705], [9.519, 6.471, 12.714], [2.235, 1.705, 3.659], [7.04, 9.04, 3.009]]}}, "notes_on_the_results": {"why_null": "Values of youngs_modulus_gpa, bulk_modulus_gpa and shear_modulus_gpa that aren't known to be sound are left out."}, "run_times": ["melt and quench on a learned NEP in LAMMPS, and an anneal on PET-MAD-S 1.6, of which only 4 hot melts are used here, 6 runs (98 to 102 atoms): 1,059 to 1,266 s each on 4 vCPUs (AMD EPYC).", "r²SCAN+rVV10 dynamics in the DFT code, for one of a quench's four stages, 16 runs (98 to 102 atoms): 229 to 456 s each on one H100.", "r²SCAN+rVV10 relaxation, 4 runs (98 to 102 atoms): 72 to 120 s each on 8 vCPUs (AMD EPYC).", "r²SCAN optical spectrum and HSE06 levels in the DFT code, 4 runs (98 to 102 atoms): 313 to 381 s each on 16 vCPUs (Intel Xeon).", "r²SCAN+rVV10 elastic constants in the DFT code, with the ions' moves proposed by the learned potential PET-MAD-S 1.6, 4 runs (98 to 102 atoms): 183 to 383 s each on 16 vCPUs (AMD EPYC, Intel Xeon).", "r²SCAN response to a field in the DFT code, 4 runs (98 to 102 atoms): 22 to 25 s each on one H100.", "r²SCAN+rVV10 force constants in the DFT code, along moves proposed by the learned potential PET-MAD-S 1.6, 4 runs (98 to 102 atoms): 139 to 387 s each on 16 vCPUs (AMD EPYC, Intel Xeon)."]}